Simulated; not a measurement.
{"formula": "Li2AgVS4", "space_group": "P-42m", "property": "relaxed structure and formation energy", "method": {"name": "r²SCAN+rVV10", "program": "dft"}, "notes": ["A learned potential took the relaxation's first steps, and DFT finished it. No distortion of lower symmetry was looked for, except any that an order of spins or orbitals brings, so the crystal may be unstable against one.", "The hull is built from a list of measured and predicted phases of these elements, in the same method. Most of those were relaxed by a learned potential and then loosely by DFT, which in a few left the potential's cell as it was.", "In our tests the cohesive energies of 22 transition metals missed by 0.4 eV per atom on average, and a compound carries its elements' errors in proportion.", "The formation energy is relative to bcc Li, fcc Ag, bcc V and orthorhombic S₈.", "Our list of phases has no other structure of this formula, so none was compared.", "r²SCAN+rVV10 puts Cu's and Ag's filled d levels too high, so such a compound's gap is typically 0.6 to 1.1 eV too narrow, and can close."], "structure": {"cell": {"a": 5.926, "c": 5.744}, "sites": [["Li", "2e", 0.5, 0, 0], ["Ag", "1b", 0.5, 0.5, 0.5], ["V", "1d", 0.5, 0.5, 0], ["S", "4n", 0.2813, 0.2813, 0.2035]], "relaxed_in": "r²SCAN+rVV10", "before_relaxation": {"source": "a calculated one, made by putting other elements into a structure from the Materials Project or the Crystallography Open Database and relaxing it with the learned potential PET-OMat", "space_group": "Cmm2", "cell": {"a": 8.486, "b": 8.623, "c": 5.803}, "sites": [["Li", "4c", 0.25, 0.25, 0], ["Ag", "2a", 0, 0, 0.4964], ["V", "2a", 0, 0, 0.996], ["S", "4d", 0.2172, 0, 0.1982], ["S", "4e", 0, 0.2137, 0.7942]]}}, "values": {"formation_energy_eV_per_atom": -0.967, "energy_above_hull_meV_per_atom": 37, "cohesive_energy_eV_per_atom": 3.92, "band_gap_eV": 1.52, "gap_is_direct": false, "least_direct_gap_eV": 1.68, "density_g_per_cm3": 2.48, "volume_Å3_per_atom": 25.21, "magnetic_order": "none", "dimensions_of_bonding": 3, "is_polar": false, "nearest_neighbours_Å": {"V–S": 2.17, "Li–S": 2.41, "Ag–S": 2.5}, "neighbours": {"Li": "4 S at 2.41 Å [LiS₄ tetrahedron, angles 93 to 122°]", "Ag": "4 S at 2.50 Å and 2 V at 2.87 Å [AgS₄ tetrahedron, angles 94 to 118°]", "V": "4 S at 2.17 Å and 2 Ag at 2.87 Å [VS₄ tetrahedron, angles 107 to 115°]", "S": "1 V at 2.17 Å, 2 Li at 2.41 Å and 1 Ag at 2.50 Å"}, "shortest_distances_of_other_pairs_Å": {"Li–V": 2.96}, "lowest_mixture_of_other_formulas": [{"formula": "LiVS2", "space_group": "P-3m1", "share_of_atoms": 0.5, "formation_energy_eV_per_atom": -1.38, "structure_is_from": "the Materials Project"}, {"formula": "AgS2", "space_group": "Pa-3", "share_of_atoms": 0.25, "formation_energy_eV_per_atom": -0.093, "structure_is_by_analogy": true}, {"formula": "Li2S", "space_group": "Fm-3m", "share_of_atoms": 0.188, "formation_energy_eV_per_atom": -1.511, "structure_is_from": "the Materials Project"}, {"formula": "Ag2S", "space_group": "P2_1/c", "share_of_atoms": 0.062, "formation_energy_eV_per_atom": -0.107, "structure_is_from": "the Materials Project"}], "energy_above_that_mixture_meV_per_atom": 37}, "notes_on_the_results": {"notes": ["The crystal's relaxation began in space group Cmm2 with 8 atoms in the primitive cell, and ended within 0.03 Å of the higher symmetry of space group P-42m.", "Through its 4 S, Li shares edges with 2 V, and corners with 4 Li (Li–S–Li 120°) and 4 Ag. Through its 4 S, Ag shares edges with 2 V, and corners with 8 Li. Through its 4 S, V shares edges with 4 Li and 2 Ag.", "No moments survive from a start with parallel spins.", "The band gap is indirect, from R to Γ. The least direct gap lies at R."], "on_the_method": {"known_error": "On compounds with a large volume per atom in our tests, it missed measured formation enthalpies by 0.06 eV per atom and volumes by 1.7% on average. Its competing phases and elements may have used any of our builds. Put on one zero, their energies agreed within 0.13 meV per atom in nine of ten, but about one magnetic run in fifty ended in another state."}}, "run_times": {"relaxation_and_ground_state": ["r²SCAN+rVV10 single point (8 atoms, 48 k-points, spin-polarised): 10 s on 4 vCPUs (AMD EPYC).", "r²SCAN+rVV10 relaxation (8 atoms, 48 k-points, 7 steps): 14 s on 4 vCPUs (AMD EPYC).", "r²SCAN+rVV10 relaxation (8 atoms, 200 k-points, 2 steps): 6 s on 16 vCPUs (AMD EPYC).", "r²SCAN+rVV10 single point with band energies, 3 runs (8 atoms, 48 k-points): from 7 s (bands at 10 k-points) to 9 s (bands at 20 k-points) on 4 vCPUs (AMD EPYC), summing to 24 s.", "Together these used 4.8 vCPU-minutes."]}}